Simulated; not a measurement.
{"title": "A matched pair for the selective deposition of Ru: Ru(EtCp)₂, with no inhibitor, on Ru(0001) and on SiOCH", "precursor": "Ru(EtCp)₂ [bis(ethylcyclopentadienyl)ruthenium]", "co-reactant": "H₂ [hydrogen]", "series": ["Selective deposition: Ru(EtCp)₂ [bis(ethylcyclopentadienyl)ruthenium], with no inhibitor, on two surfaces. The first is each member in turn, and the second is methylated amorphous SiO₂ (a model of SiOCH), with 2.8 Si–CH₃ and 1.4 OH per nm²", "Selective deposition: each precursor, with no inhibitor, on two surfaces. The first is bare Ru(0001), and the second is methylated amorphous SiO₂ (a model of SiOCH), with 2.8 Si–CH₃ and 1.4 OH per nm²", "Selective deposition: Ru(EtCp)₂ [bis(ethylcyclopentadienyl)ruthenium], with no inhibitor, on two surfaces. The first is bare Ru(0001), and the second is each member in turn"], "method": "Plane-wave PAW DFT, on periodic slabs. Learned potentials quenched any glass and proposed the poses and paths, and r²SCAN+rVV10 refined the lowest, so it gives the structures, bond lengths and charges. The other functionals' energies are single points on those structures, with hybrids only where the slab has a gap. A lower pose or path may exist, and only a few sorts of first reaction were searched.", "known_errors": "Such calculations failed our test of whether they predict a measured selectivity. A kinetic rule, which we fixed beforehand, turned their energies into a call of growth on one surface, on the other, or with no selectivity. It was right for 22 of 50 published cases (44%), where always saying “no selectivity” is right for 25. Of the 25 selective cases it got 6 and had 3 backwards, and it called 9 of the other 25 selective. Where all the functionals agreed it was right for 19 of 38. On 24 further cases it got 11, as does that same guess. This tests the slabs, the energies and that rule together, and says nothing of any one energy's accuracy. The simpler comparisons of rates that are given here weren't tested themselves, and neither they nor the methods' agreement should be read as a forecast of whether or where a film grows. Each surface is one small, ideal patch, which is taken to stay as it is. A rate is that of the most reactive site that was found, however scarce, so a face with few such sites can seem as reactive as one with many. Steps, grain boundaries, dirt, later reactions, the precursor's decomposition in the gas and the growth of nuclei are left out, so a ratio of first steps' rates isn't a film's selectivity. This method's transition states missed our check against measurements: r²SCAN+rVV10 put 18 of 19, mostly of small molecules on silicon and metals, lower against the gas than experiments do, and was off by 0.38 eV on average (76% of their mean size, or 3.7 decades in a rate at 250 °C), and rev-vdW-DF2 by 0.30 eV (59%). A second check judged r²SCAN+rVV10's mean errors by pass marks that we fixed beforehand. Its measurements are mostly of small molecules, and its desorptions mostly of weakly bound ones, near 200 K. The 55 free-energy barriers to desorption from metals were 22% off, mostly too high, which passes, but is no better than guessing one value for all (rev-vdW-DF2 was 30% off, mostly too low, and misses). Without Au and Ag r²SCAN+rVV10's error is 32%, which would miss. The 31 on bare oxides and graphite were 18% off, which passes (rev-vdW-DF2 was 29% off, and misses). The 20 prefactors of desorption were 1.5 decades off, mostly too high, which only just passes, but is no better than guessing one value for all. The 16 free-energy barriers to a first reaction on metals were 26% off, mostly too low, which misses (rev-vdW-DF2 was 26% off, mostly too low, and misses). The 14 free-energy barriers to a layer's decomposition on metals were 51% off, mostly too high, which misses, and is no better than guessing one value for all (rev-vdW-DF2 was 50% off, and misses). The worst was four times too high, in a perfect layer that left its fragments no free site, and 3 more layers gave no value. The 10 chances that a precursor reacts at a collision were 4.2 decades off, too high in 8, which misses, and is no better than guessing one value for all (rev-vdW-DF2 was 4.0 decades off, too high in 8, and misses). About half of those references are our estimates from the dose that saturates a face, whereas the calculation is for its best site. The 12 chances that H₂ or CH₄ reacts at a collision with a metal were 1.6 decades off, too high in 12, which passes (rev-vdW-DF2 was 1.0 decades off, too high in 10, and passes). The 43 full layers' densities were 27% off, which misses. On metals the outcome was right for 42 of 43 molecules that react on heating, and 18 of 27 that leave whole, which misses. Another 5 of its slowest cases hadn't ended. No rate was checked for a precursor of Mo, Ru or Hf, on a native oxide, or for any precursor on a layer. The SiOCH slab may not be in its lowest form. ", "definitions": "Energies are electronic ones, in eV, with no zero-point term. A binding energy, a top and a reaction energy count from the surface and the molecule apart, and are negative where they lie lower. A reaction's top is its highest saddle, or what stands in for one, and its products may lie higher still. Its barrier is that top above the whole molecule's bound state, as it's given. No barrier was searched between that state and the gas or a path's start, so the desorption barrier is taken as the binding's size. A reaction's values are those of the site where its path was followed, and its product may lie lower at another. A table of the fastest reaction's rates takes each method's own fastest at each temperature. A star marks what is bound to the surface, and ·H a molecule or ligand that has taken up a hydrogen.", "rates": {"about": "Rates are by transition-state theory, from each named method's energies on r²SCAN+rVV10's structures, with a value for each temperature. The spread is the range of the methods' logarithms. rev-vdW-DF2 and optB88-vdW are close kin, so their agreement shows little. Gases are ideal, with their translation, rigid rotation, symmetry number and spin. Calculated vibrations are r²SCAN+rVV10's harmonic ones, of the whole molecule and of the surface's light atoms that it engages. A small imaginary one counts as real, and any under 50 cm⁻¹ is raised to that. Estimated vibrations come from a rule of ours, which turns a gas's rigid motions into soft vibrations and is fitted to calculated ones, so their prefactors are only typical ones. On 919 calculated states, most of them outside that fit, it misses the free energy's thermal part by 12% on average (about 13-fold in a rate at 280 °C), and by far more with bulky ligands, so it's shifted to match a like calculated state where there is one. Every site is taken to cover 0.2 nm², to match the calculated one, to ignore its neighbours and to trap each molecule that strikes it while it's empty. Desorption follows from that by detailed balance. “At once” marks a constant over kT/h, about 10¹³ s⁻¹, where this theory fails and no spread is given. A reaction's rate is how fast an unreacted site is converted for good, if that were its only reaction. A product can fall back until its by-product leaves, or until a further step uses it up, which is assumed to take a second. Only the time that a site spends unreacted is counted, so a rate can exceed that step's. An H atom that splits off an arriving molecule on a metal is assumed not to return. The rate includes the wait for a molecule, so it can't exceed the collisions, and methods that all reach that limit may still differ on the barrier. Tunnelling, other conformers and a weakly bound molecule's free gliding are left out, so the spread isn't the whole error. These are single steps on an ideal face, and not rates of growth.", "celsius": [150, 250, 350], "pressures_Pa": {"precursor": 10, "co-reactant": 100}}, "surfaces": {"Ru(0001)": {"is": "bare Ru(0001)", "work_function_eV": {"r²SCAN+rVV10": 5.15}}, "SiOCH": {"is": "methylated amorphous SiO₂ (a model of SiOCH), with 2.8 Si–CH₃ and 1.4 OH per nm²", "note": "This is one patch of 1.5 nm² of one glass, whose sites differ from each other and from other patches'. It has strained small rings, and hollows about 5 Å deep. Its methyls are all on top, where a real low-k film also has them inside, and often pores.", "slab's_band_edges_from_the_vacuum_eV": {"r²SCAN+rVV10": {"highest_filled": -7.73, "lowest_empty": -1.43}, "HSE06-D3(BJ)": {"highest_filled": -8.57, "lowest_empty": -1.24}}}}, "precursor_on_the_clean_surfaces": {"Ru(0001)": {"cell": "1.01 nm², 64 atoms before the gas, 3×3 k-points and 510 eV", "doubts": ["Some of these results are doubtful; see the notes after them."], "whole_molecule": {"held_by": "3 bonds between its Ru and the face's Ru and 5 bonds between its C and the face's Ru", "shortest_distances_Å": {"its Ru to the face's Ru": 2.56, "its C to the face's Ru": 2.14}, "its_most_stretched_bond": "Ru–C, by 114%", "bader_charge_of_the_bound_molecule_e": -0.38, "binding_energy_eV": {"r²SCAN+rVV10": -3.15, "rev-vdW-DF2": -2.7, "optB88-vdW": -2.62, "spread": "0.53 eV (17%)"}, "vibrations": "calculated", "desorption": {"log10_prefactor_per_second_at_250_C": 18.1, "log10_rate_constant_per_second": {"r²SCAN+rVV10": [-20.3, -13.0, -8.0], "rev-vdW-DF2": [-15.0, -8.6, -4.3], "optB88-vdW": [-14.0, -7.9, -3.7], "spread": [6.3, 5.1, 4.3]}}}, "fastest_reaction_by_r²SCAN+rVV10_at_250_C": {"equation": "Ru(EtCp)₂ → C₁₄H₁₇Ru* + H*, by C–H scission", "doubts": ["Its top is the highest structure on the lowest way through all that DFT's search calculated, and may be no true saddle.", "Some of these results are doubtful; see the notes after them."], "sort": "scission of one of its C–H bonds", "lengths_at_its_top_Å": {"C–H, parting": 1.44}, "bader_charge_of_the_gas's_atoms_at_its_end_e": -0.59, "barrier_eV": {"r²SCAN+rVV10": 0.21, "rev-vdW-DF2": 0.18, "optB88-vdW": 0.22, "spread": "0.04 eV (19%)"}, "reaction_energy_eV": {"r²SCAN+rVV10": -3.94, "rev-vdW-DF2": -3.44, "optB88-vdW": -3.31, "spread": "0.63 eV (16%)"}, "vibrations": "calculated", "log10_prefactor_per_second_at_250_C": 13.0, "notes_on_the_results": {"doubts": ["An approximate top stands in for its transition state, so its rate is rough.", "On its path the molecule comes near its periodic image, so the values include that contact."]}}, "log10_rate_of_the_fastest_reaction_per_site_per_second": {"r²SCAN+rVV10": [4.2, 4.1, 4.1], "rev-vdW-DF2": [4.2, 4.1, 4.1], "optB88-vdW": [4.2, 4.1, 4.1], "spread": [0.0, 0.0, 0.0]}, "other_reactions": [{"equation": "Ru(EtCp)₂ → Ru(EtCp)* + EtCp*", "no_result": "DFT followed it, but its top, its product or its rate was unsound, so its values are left out. As calculated it wasn't clearly faster than those that are given, though it might be."}], "notes_on_the_results": {"doubts": ["The bound molecule comes within 2.3 Å of its periodic image, so its energy includes that contact.", "The bound molecule has a bond far longer than in the gas (Ru–C, by 114%), so it's only loosely called whole. Its binding, and the barriers that count from it, are those of a molecule that has already opened or partly come apart."]}}, "SiOCH": {"cell": "1.45 nm², 109 atoms before the gas, 1×1 k-points and 540 eV", "whole_molecule": {"held_by": "no bond or hydrogen bond, going by distances", "shortest_distances_Å": {"its C to the face's H": 2.1}, "bader_charge_of_the_bound_molecule_e": 0.03, "binding_energy_eV": {"r²SCAN+rVV10": -0.84, "rev-vdW-DF2": -0.77, "optB88-vdW": -1.1, "HSE06-D3(BJ)": -0.97, "ωB97M-V": -0.9, "spread": "0.33 eV (39%)"}, "vibrations": "calculated", "desorption": {"log10_prefactor_per_second_at_250_C": 17.3, "log10_rate_constant_per_second": {"r²SCAN+rVV10": [8.6, 10.3, 11.4], "rev-vdW-DF2": [9.3, 10.9, 11.9], "optB88-vdW": [5.5, 7.8, 9.3], "HSE06-D3(BJ)": [7.0, 9.0, 10.3], "ωB97M-V": [7.8, 9.6, 10.8], "spread": [3.8, 3.1, 2.6]}}}, "fastest_reaction_by_r²SCAN+rVV10_at_250_C": {"equation": "O–H* + Ru(EtCp)₂ → O–Ru(EtCp)* + EtCpH", "doubts": ["Some of these results are doubtful; see the notes after them."], "sort": "exchange of its EtCp with the face's O–H", "lengths_at_its_top_Å": {"O–H, parting": 1.24, "H–C, forming": 1.35, "Ru–O, forming": 2.17}, "barrier_eV": {"r²SCAN+rVV10": 2.02, "rev-vdW-DF2": 1.98, "optB88-vdW": 1.91, "HSE06-D3(BJ)": 2.21, "ωB97M-V": 2.35, "spread": "0.44 eV (22%)"}, "reaction_energy_with_the_by_product_in_the_gas_eV": {"r²SCAN+rVV10": 1.98, "rev-vdW-DF2": 1.89, "optB88-vdW": 1.57, "HSE06-D3(BJ)": 1.96, "ωB97M-V": 2.02, "spread": "0.45 eV (23%)"}, "desorption_barrier_of_the_by_product_eV": {"r²SCAN+rVV10": 1.73, "rev-vdW-DF2": 1.62, "optB88-vdW": 1.71, "HSE06-D3(BJ)": 1.57, "ωB97M-V": 1.57, "spread": "0.16 eV (9%)"}, "vibrations": "calculated", "log10_prefactor_per_second_at_250_C": 12.2, "notes_on_the_results": {"doubts": ["A stretch of its way has no located saddle, and a higher one may lie there."]}}, "log10_rate_of_the_fastest_reaction_per_site_per_second": {"r²SCAN+rVV10": [-18.6, -14.5, -11.5], "rev-vdW-DF2": [-17.8, -13.6, -10.9], "optB88-vdW": [-13.9, -10.6, -8.3], "HSE06-D3(BJ)": [-18.7, -14.3, -11.4], "ωB97M-V": [-19.5, -15.1, -12.5], "spread": [5.6, 4.5, 4.2]}}}, "co_reactant_on_the_clean_surface": {"Ru(0001)": {"cell": "1.01 nm², 64 atoms before the gas, 3×3 k-points and 510 eV", "doubts": ["Some of these results are doubtful; see the notes after them."], "whole_molecule": {"held_by": "2 bonds between its H and the face's Ru", "shortest_distances_Å": {"its H to the face's Ru": 1.7}, "its_most_stretched_bond": "H–H, by 28%", "bader_charge_of_the_bound_molecule_e": -0.07, "binding_energy_eV": {"r²SCAN+rVV10": -0.68, "rev-vdW-DF2": -0.51, "optB88-vdW": -0.43, "spread": "0.25 eV (37%)"}, "vibrations": "calculated", "desorption": {"log10_prefactor_per_second_at_250_C": 14.7, "log10_rate_constant_per_second": {"r²SCAN+rVV10": [7.1, 8.5, 9.5], "rev-vdW-DF2": [9.1, 10.2, 10.9], "optB88-vdW": [10.1, 11.0, 11.6], "spread": [3.0, 2.5, 2.1]}}}, "fastest_reaction_by_r²SCAN+rVV10_at_250_C": {"equation": "H₂ → H* + H*", "doubts": ["Some of these results are doubtful; see the notes after them."], "sort": "scission of its H–H bond", "lengths_at_its_top_Å": {"H–H, parting": 1.17}, "bader_charge_of_the_gas's_atoms_at_its_end_e": -0.56, "barrier_eV": {"r²SCAN+rVV10": 0.02, "rev-vdW-DF2": 0.03, "optB88-vdW": 0.04, "spread": "0.02 eV"}, "top_eV": {"r²SCAN+rVV10": -0.66, "rev-vdW-DF2": -0.48, "optB88-vdW": -0.38, "spread": "0.28 eV (42%)"}, "reaction_energy_eV": {"r²SCAN+rVV10": -1.38, "rev-vdW-DF2": -1.17, "optB88-vdW": -1.04, "spread": "0.34 eV (25%)"}, "vibrations": "calculated", "notes_on_the_results": {"doubts": ["By r²SCAN+rVV10 at 250 °C its H could return within a second, so its rate holds only if that H is carried off."]}}, "log10_rate_of_the_fastest_reaction_per_site_per_second": {"r²SCAN+rVV10": [6.3, 6.2, 6.2], "rev-vdW-DF2": [6.3, 6.2, 6.2], "optB88-vdW": [6.3, 6.2, 6.2], "spread": [0.0, 0.0, 0.0]}, "notes_on_the_results": {"doubts": ["The bound molecule has a bond far longer than in the gas (H–H, by 28%), so it's only loosely called whole."]}}}, "co_reactant_on_what_the_precursor_leaves_at_250_C": {"SiOCH": {"the_fragment": "It's the product of O–H* + Ru(EtCp)₂ → O–Ru(EtCp)* + EtCpH. The fragment is taken as given. By r²SCAN+rVV10 at 250 °C and 10 Pa it forms at 10^-14.5 s⁻¹ for each site. That first reaction has doubts of its own. An atom that is called the face's may be the fragment's.", "cell": "1.45 nm², 125 atoms before the gas, 1×1 k-points and 540 eV", "whole_molecule": {"held_by": "2 bonds between its H and the face's Ru", "shortest_distances_Å": {"its H to the face's Ru": 1.72}, "its_most_stretched_bond": "H–H, by 15%", "bader_charge_of_the_bound_molecule_e": -0.03, "binding_energy_eV": {"r²SCAN+rVV10": -0.53, "rev-vdW-DF2": -0.43, "optB88-vdW": -0.41, "HSE06-D3(BJ)": -0.53, "ωB97M-V": -0.49, "spread": "0.12 eV (23%)"}, "vibrations": "calculated", "desorption": {"log10_prefactor_per_second_at_250_C": 15.3, "log10_rate_constant_per_second": {"r²SCAN+rVV10": [10.1, 11.1, 11.8], "rev-vdW-DF2": [11.3, 12.1, 12.6], "optB88-vdW": [11.5, 12.2, 12.7], "HSE06-D3(BJ)": [10.1, 11.1, 11.8], "ωB97M-V": [10.6, 11.5, 12.1], "spread": [1.4, 1.1, 0.9]}}}, "fastest_reaction_by_r²SCAN+rVV10_at_250_C": {"equation": "Ru(EtCp)* + H₂ → RuH* + EtCpH", "doubts": ["Some of these results are doubtful; see the notes after them."], "sort": "transfer of its hydrogen to the fragment's EtCp", "lengths_at_its_top_Å": {"H–H, parting": 2.02, "H–C, forming": 1.5, "Ru–H, forming": 1.54}, "reaction_energy_with_the_by_product_in_the_gas_eV": {"r²SCAN+rVV10": 3.14, "rev-vdW-DF2": 3.48, "optB88-vdW": 3.49, "HSE06-D3(BJ)": 3.05, "ωB97M-V": 3.08, "spread": "0.44 eV (14%)"}, "the_same_with_the_product_settled_to_a_lower_form_which_the_rates_do_not_use_eV": {"r²SCAN+rVV10": 3.03, "rev-vdW-DF2": 3.35, "optB88-vdW": 3.36, "HSE06-D3(BJ)": 2.93, "ωB97M-V": 2.91, "spread": "0.45 eV (15%)"}, "desorption_barrier_of_the_by_product_eV": {"r²SCAN+rVV10": 3.23, "rev-vdW-DF2": 3.51, "optB88-vdW": 3.51, "HSE06-D3(BJ)": 3.06, "ωB97M-V": 2.91, "spread": "0.60 eV (19%)"}, "vibrations": "calculated", "log10_prefactor_per_second_at_250_C": 13.3, "notes_on_the_results": {"doubts": ["By r²SCAN+rVV10 at 250 °C its product mostly falls back, so its rate rests on the assumed further step, and would be higher if that is quicker.", "Another proposed path, which might be lower, came to nothing in DFT.", "The total spin changes on its way, and that crossing wasn't calculated."]}}, "other_reactions": [{"equation": "Ru(EtCp)* + H₂ → RuH(EtCp)* + H*, with that H on an atom that held the fragment", "doubts": ["Some of these results are doubtful; see the notes after them."], "r²SCAN+rVV10": {"reaction_energy_eV": 0.22}, "notes_on_the_results": {"doubts": ["At 250 °C its product mostly falls back.", "Its reaction energy is that of a lower form of the product, to which no way was calculated."]}}]}}, "comparison": {"about": "These are calculated steps on ideal slabs, and no forecast of whether or where a film grows, even where the methods agree. A rule that we built on such steps called 22 of 50 published cases of selective deposition rightly (44%), where always saying “no selectivity” gets 25. What follows comes from the same states as the rates above. The precursor's uptake is how often an empty site gains it for at least a second. Where the bound molecule stays that long, every collision is assumed to count, less any that a calculated saddle before that state turns back. Otherwise it's the collisions times the chance of its likeliest reaction that leaves its central atom there. It has a range where a product can fall back or carry that atom off, or where the whole molecule, if it ignored its neighbours, would fill most sites but leaves within a second, as the further step that uses that state up takes a second or no time. Where r²SCAN+rVV10 has a by-product leave within that second, its calculated exit is the further step, and gives no range.", "log10_of_the_precursor's_uptake_on_Ru(0001)_over_that_on_SiOCH": {"r²SCAN+rVV10": ["18.8 to 22.8", 18.6, 15.6], "rev-vdW-DF2": ["19.1 to 22.0", 17.8, 15.0], "optB88-vdW": ["14.4 to 18.1", 14.7, 12.4], "spread": [4.7, 3.9, 3.2]}, "at_250_C": "By r²SCAN+rVV10, on Ru(0001) the precursor binds by 3.2 eV and stays, and is assumed to be taken up at every collision, which is an upper limit, as any barrier on its way in is left out. On Ru(0001) its bound state already has a bond far longer than in the gas, and so is partly reacted. On SiOCH the precursor is taken up by reacting (O–H* + Ru(EtCp)₂ → O–Ru(EtCp)* + EtCpH), at under 10^-10 s⁻¹. On SiOCH part of that reaction's way has no calculated top, so the rate may be too high. Its calculated uptake is at least tenfold faster on Ru(0001) by all 3 methods."}}